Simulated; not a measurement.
{"formula": "CaPtZn3", "space_group": "Cmcm", "property": "optical response and colour of a metal", "method": {"name": "r²SCAN", "program": "dft", "known_error": "In our tests on 21 metals, its reflectance near 633 nm missed the measured one by 4 percentage points in the median, but by 19 to 28 in copper, TiN and AuAl₂, and in an earlier test by 38 in VN."}, "notes": ["The spectrum is that of independent particles, without local fields or spin–orbit coupling. The free electrons' damping isn't calculated, but taken as 0.1 eV. The transitions between bands are smeared by 0.1 eV, and their lifetimes, which would smooth peaks and dips, are left out.", "A reflectance is a flat surface's at normal incidence, and the colour is that of its mirror reflection in daylight. They and ε are means over polarisations. The film is free-standing and has that mean ε, and the sunlight is AM1.5G. The sphere is far smaller than the wavelength, and a value for a range is a mean over photon energy.", "The lowest plasmon is taken as the first energy at which ε₁ rises through zero with an ε₂ under 2, or under 5 if that zero is sharp. The strongest peak of energy loss can lie far higher. Over 8 eV ε₁ often grazes zero, so the plasmon can be many eV wide, and another zero could have counted. Its energy hasn't been tested against measurement."], "values": {"unscreened_plasma_energy_of_free_electrons_eV": 4.99, "least_unscreened_plasma_energy_over_polarisations_eV": 4.36, "polarisation_of_plasmon_and_onset": "along c", "lowest_plasmon_eV": 10.72, "interband_onset_eV": null, "reflectance_percent": {"450 nm": 68, "550 nm": 77, "633 nm": 76, "650 nm": 76}, "permittivity_at_633_nm": {"ε1": -19, "ε2": 16}, "interband_ε2": {"0.5 eV": 93, "0.75 eV": 66, "1 eV": 53, "1.25 eV": 37, "1.5 eV": 26, "2 eV": 15, "3 eV": 5.1, "5 eV": 4.8}, "plasmonic_quality_−ε1/ε2_at_633_nm": 1.2, "colour_CIELAB": {"L*": 90, "a*": -3, "b*": 7, "C*": 7}, "sunlight_absorbed_by_an_opaque_piece_percent": 25, "daylight_through_a_10_nm_film_percent": 30, "width_of_hyperbolic_range_eV": 0.0, "absorption_of_a_small_sphere_in_water_um2_per_um3": {"400 to 700 nm": 24, "700 to 1350 nm": 3.3}, "mean_interband_ε2_from_800_to_2500_nm": 53}, "structure": {"cell": {"a": 5.864, "b": 11.008, "c": 5.755}, "sites": [["Ca", "4c", 0, 0.2466, 0.25], ["Pt", "4c", 0, 0.8665, 0.25], ["Zn", "4c", 0, 0.6422, 0.25], ["Zn", "8e", 0.2568, 0, 0]], "relaxed_in": "r²SCAN", "starting_structure": "a calculated one from the Alexandria database"}, "ground_state": {"method": "r²SCAN", "program": "dft", "energy_above_hull_meV_per_atom": 50, "magnetic_order": "none"}, "notes_on_the_results": {"notes": ["The free electrons' plasma energy is 4.99 eV (5.2 along a, 4.4 along b and 5.4 along c). The plasmon is given for light polarised along c, where the crystal conducts best. With the transitions between bands, the lowest plasmon lies at 10.72 eV, where that polarisation's ε₁ rises through zero and ε₂, with the free electrons' part, is 1.2.", "Up to 8 eV, the mean ε₂ of the transitions between bands has a local peak of 6.3 at 4.1 eV. For light polarised along c, the ε₂ of the transitions between bands is already over 1 at 0.3 eV, the lowest energy that is looked at, so no onset is given. A clear window, in which it stays under 1 just above the plasmon, is looked for only where the plasmon lies under 5 eV.", "At 633 nm, depending on the polarisation, it reflects 74% along a, 82% along b and 72% along c, a contrast of 9 points by the unrounded values.", "The absorption of a small sphere of it in water has no strong, clear peak between 0.5 and 5 eV, but rises to 103 μm² per μm³ by 5 eV. The sphere's plasmon needs ε₁ near −3.5 and a small ε₂.", "From 0.69 eV to 0.97 eV, ε₁ is negative for one polarisation and positive for another. But to count as hyperbolic it has to be larger in size than ε₂ in both, and no such range is 0.05 eV wide. Within that stretch it comes nearest at 0.84 eV, where ε is −61 + 54i along a, 16 + 79i along b and −62 + 53i along c."]}, "run_times": {"this_property": ["r²SCAN single point with independent-particle optics (10 atoms, 320 k-points, 160-point k-mesh for the optics, 141 bands, k·p interpolation between the k-points): 2.1 min on 4 vCPUs (AMD EPYC)."]}}